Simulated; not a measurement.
{"formula": "NaNiP3O9", "space_group": "R3", "property": "magnetic ordering temperature, exchange couplings and magnons", "method": {"name": "r²SCAN+U (U = 2.4 eV on Ni) fit to collinear orders' energies, with a classical Monte Carlo", "program": "The DFT code and UppASD 6.0.2", "known_error": "On oxides and fluorides with a U it was mostly too low, and came within a quarter of the measured ordering temperature for 7 of 9 in our first test but only 1 of 11 in a second, where it gave 0.1 to 2 times the measured one, and it was far too high for a ferromagnetic iodide."}, "notes": ["These values belong to the calculated collinear order, which may well not be the real one, and another order would have others.", "The couplings are from the energies of collinear orders, with the relaxed crystal held. 6 runs were made, in cells of up to 28 atoms. The k-meshes have 32 points.", "They are fitted to E = −Σ J e·e over pairs of unit vectors, so a positive J favours parallel spins. There are 3 couplings, out to 7.3 Å, which take in those of longer bonds. They have as many terms as there are energies, so nothing tests the fit.", "The Curie–Weiss temperature is much rougher than an ordering temperature, and can have the wrong sign where couplings compete.", "A coupling's neighbours are the number of such pairs that an atom of its first site has, on average.", "With the same couplings, quantum spins S would have mean-field and Curie–Weiss temperatures (S + 1)/S times as large as these classical ones.", "With a U the couplings and magnons may still be too strong. Classical spins order too low, which can hide that in the temperature.", "The remaining notes are on the crystal's structure and ground state.", "In our tests on oxides of divalent Mn or Ni, the gap in r²SCAN with a U was mostly too narrow, by up to 1.8 eV.", "r²SCAN+U can choose the wrong magnetic order, or give one to a crystal that really has none."], "caution": "The crystal's structure or ground state is in some doubt; see the notes after the results.", "values": {"curie_temperature_K": 1.4, "mean_field_temperature_K": 2.1, "curie_weiss_temperature_K": 2.1, "model_keeps_the_order": true, "magnon_bandwidth_meV": 1.3, "spin_wave_stiffness_meV_Å2": 2.3, "exchange_stiffness_pJ_per_m": 0.01, "mean_spins_with_what_they_induce_μB": {"Ni": 2.0}, "chief_couplings": [{"pair": "Ni–Ni", "distance_Å": 6.18, "neighbours": 6, "J_meV": 0.1}, {"pair": "Ni–Ni", "distance_Å": 6.7, "neighbours": 2, "J_meV": 0.0}, {"pair": "Ni–Ni", "distance_Å": 7.29, "neighbours": 6, "J_meV": -0.02}]}, "structure": {"cell": {"a": 9.985, "c": 6.7}, "sites": [["Na", "3a", 0, 0, 0], ["Ni", "3a", 0, 0, 0.4717], ["P", "9b", 0.1109, 0.7655, 0.3444], ["O", "9b", 0.0608, 0.7158, 0.5699], ["O", "9b", 0.0769, 0.889, 0.2825], ["O", "9b", 0.1864, 0.0636, 0.6569]], "relaxed_in": "r²SCAN+U (U = 2.4 eV on Ni)", "starting_structure": "a calculated one from the Open Quantum Materials Database"}, "ground_state": {"method": "r²SCAN+U", "program": "dft", "energy_above_hull_meV_per_atom": 20, "magnetic_order": "ferromagnetic", "kind_of_order_is_decided_in_this_method": false}, "notes_on_the_results": {"notes": ["All of one atom's couplings add up to: Ni +0.53 meV.", "In the model this order is stable against every small turn, so no spiral, canting or other order lies lower.", "The magnons are from linear spin-wave theory without anisotropy. Their stiffness is the geometric mean of three principal values that run from 0.60 to 4.4 meV Å².", "The remaining notes are on the crystal's structure and ground state.", "The crystal lies 20 meV per atom above another structure of this formula, one from the Materials Project in space group Pcca.", "The magnetic order is undecided, since the lowest states are too close to rank with confidence."]}, "run_times": {"this_property": ["r²SCAN+U single point, 6 runs (28 atoms, 32 k-points, spin-polarised): 9 to 34 s each on 16 vCPUs (Intel Xeon), summing to 1.9 min.", "UppASD, classical Heisenberg Monte Carlo temperature scan with the model's ground state and spin waves (1 spin and 7 couplings per cell, supercells of some thousands of spins): 18 s on 16 vCPUs (AMD EPYC).", "Together these used 36 vCPU-minutes."]}}